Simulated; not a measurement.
{"formula": "Li4Co3Mn(PO4)4", "space_group": "Pm", "property": "magnetic ground state among collinear orders", "method": {"name": "r²SCAN+U (U = 2.3 eV on Co and 1.7 eV on Mn)", "program": "dft", "known_error": "On oxides and halides with a U in our tests, it told rightly whether a magnet has a net moment or is an antiferromagnet in 158 of 184, missed measured ordered moments by 0.3 μB on average, and gave an order to 10 of 11 that really have none. Its competing phases and elements may have used any of our builds. Put on one zero, their energies agreed within 0.13 meV per atom in nine of ten, but about one magnetic run in fifty ended in another state."}, "notes": ["The moments are spins alone, and a site's is that within a sphere whose radius is about 0.4 of its atom's shortest bond.", "A label such as Co1 counts that element's sites, in the structure's order.", "In our tests on oxides, the gap in r²SCAN with a U missed measured ones by 0.5 eV on average, and was about as often too wide as too narrow."], "caution": "Some of these results are doubtful; see the notes after them.", "values": {"magnetic_order": "ferrimagnetic", "kind_of_order_is_decided_in_this_method": true, "net_moment_μB_per_formula_unit": 2.0, "magnetisation_T": 0.081, "site_moments_μB": {"Co1": -2.62, "Co2": -2.63, "Co3": 2.62, "Mn": 4.22}, "list_of_orders": [{"order": "the ground state's order (spins opposed in all of the Co2–Co3 pairs at 3.85 Å, all of the Co1–Mn pairs at 3.86 Å, all of the Co1–Co3 pairs at 5.38 Å and all of the Co2–Mn pairs at 5.41 Å)", "energy_meV_per_magnetic_atom": -11.1}, {"order": "spins opposed in all of the Co2–Co3 pairs at 3.85 Å, all of the Co1–Mn pairs at 3.86 Å, all of the Co1–Co3 pairs at 5.38 Å and none of the Co2–Mn pairs at 5.41 Å", "energy_meV_per_magnetic_atom": -9.9}, {"order": "spins opposed in all of the Co2–Co3 pairs at 3.85 Å, all of the Co1–Mn pairs at 3.86 Å, none of the Co1–Co3 pairs at 5.38 Å and all of the Co2–Mn pairs at 5.41 Å", "energy_meV_per_magnetic_atom": -9.7}, {"order": "Co opposed to Mn (spins opposed in none of the Co2–Co3 pairs at 3.85 Å, all of the Co1–Mn pairs at 3.86 Å, none of the Co1–Co3 pairs at 5.38 Å and all of the Co2–Mn pairs at 5.41 Å)", "energy_meV_per_magnetic_atom": -6.8}, {"order": "parallel spins", "energy_meV_per_magnetic_atom": 0}]}, "structure": {"cell": {"a": 4.711, "b": 5.968, "c": 10.25, "beta": 89.92}, "sites": [["Li", "2c", 0, 0.2502, 0], ["Li", "2c", 0.4962, 0.2499, 0.493], ["Co", "1a", 0.0186, 0, 0.7147], ["Co", "1a", 0.477, 0, 0.2169], ["Co", "1b", 0.9749, 0.5, 0.2789], ["Mn", "1b", 0.5208, 0.5, 0.7772], ["P", "1a", 0.589, 0, 0.9043], ["P", "1a", 0.9131, 0, 0.402], ["P", "1b", 0.0809, 0.5, 0.587], ["P", "1b", 0.4134, 0.5, 0.0955], ["O", "1a", 0.2361, 0, 0.3986], ["O", "1a", 0.2662, 0, 0.898], ["O", "1a", 0.7062, 0, 0.0448], ["O", "1a", 0.7896, 0, 0.5416], ["O", "1b", 0.2088, 0.5, 0.4483], ["O", "1b", 0.2897, 0.5, 0.9564], ["O", "1b", 0.7365, 0.5, 0.098], ["O", "1b", 0.758, 0.5, 0.5879], ["O", "2c", 0.2132, 0.2943, 0.6584], ["O", "2c", 0.2768, 0.2948, 0.166], ["O", "2c", 0.7294, 0.2034, 0.8344], ["O", "2c", 0.776, 0.2046, 0.3311]], "relaxed_in": "r²SCAN+U (U = 2.3 eV on Co and 1.7 eV on Mn)", "starting_structure": "a calculated one from the Materials Project"}, "ground_state": {"method": "r²SCAN+U", "program": "dft", "energy_above_hull_meV_per_atom": 2}, "notes_on_the_results": {"notes": ["By their coarse meshes of k-points, the list's energies can be several meV off.", "Spins are opposed in all of the Co2–Co3 pairs at 3.85 Å and in all of the Co1–Mn pairs at 3.86 Å.", "This is the lowest state found from 34 collinear starts. The list's distances and energies, per Co or Mn atom, are from rougher runs with fewer k-points, on the structure relaxed from parallel spins. With the full k-points, and relaxed only where that promised a gain, this state lies 11.1 meV per Co or Mn atom below parallel spins. Relaxing this order promised next to no gain, so its structure is the one to which the parallel start relaxed. The list leaves out further states, from −8.5 up.", "The electrons with a U may settle in several states, and this is the lowest that a search found in this cell."]}}